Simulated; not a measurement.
{"formula": "Ag5Zn4In", "space_group": "P4/mmm", "property": "plasma frequency and Fermi velocity", "method": {"name": "r²SCAN", "program": "The DFT code and BoltzTraP2 26.3.1", "known_error": "In our tests on 28 metals, its plasma frequencies missed the measured ones by 13% in the median and were mostly too high, most of all in the magnets Fe and FeSn, at 1.7 and 2.6 times the measured."}, "notes": ["BoltzTraP2 interpolated the bands from 1995 irreducible k-points. The sums over the Fermi surface are at 300 K, without spin–orbit coupling. The plasma frequency is Drude's, unscreened. All electrons are taken to have one mean free path λ, which isn't calculated. Correlations that make electrons heavier are left out."], "values": {"plasma_frequency_eV": 8.05, "rms_fermi_velocity_1e5_m_per_s": 13.3, "resistivity_times_mean_free_path_1e-16_ohm_m2": 10.5, "lowest_plasma_frequency_eV": 7.02, "highest_plasma_frequency_eV": 8.52, "resistivity_times_mean_free_path_along_best_axis_1e-16_ohm_m2": 9.53, "resistivity_times_mean_free_path_along_worst_axis_1e-16_ohm_m2": 13.1}, "structure": {"cell": {"a": 3.194, "c": 16.088}, "sites": [["Ag", "1a", 0, 0, 0], ["Ag", "2g", 0, 0, 0.1898], ["Ag", "2g", 0, 0, 0.378], ["Zn", "2h", 0.5, 0.5, 0.0942], ["Zn", "2h", 0.5, 0.5, 0.2824], ["In", "1d", 0.5, 0.5, 0.5]], "relaxed_in": "r²SCAN", "starting_structure": "a calculated one, made by putting other elements into a structure from the Materials Project or the Crystallography Open Database and relaxing it with the learned potential PET-OMat"}, "ground_state": {"method": "r²SCAN", "program": "dft", "energy_above_hull_meV_per_atom": 31, "magnetic_order": "none"}, "notes_on_the_results": {"notes": ["The plasma frequency is 8.52 eV in the ab plane and 7.02 along c, with a root mean square of 8.05. On their own k-mesh, these sums have 0.23 states per eV and atom at the Fermi level.", "The resistivity times λ is 9.53 × 10⁻¹⁶ Ω m² in the ab plane and 13.1 along c, with a harmonic mean of 10.5."]}, "run_times": {"this_property": ["r²SCAN single point with band energies (10 atoms, 288 k-points, bands at 57 k-points): 16 s on 4 vCPUs (AMD EPYC).", "r²SCAN single point with band energies, 11 runs (10 atoms, 288 k-points): from 9 s (bands at 144 k-points) to 22 s (bands at 665 k-points) on 16 vCPUs (AMD EPYC), summing to 2.9 min.", "BoltzTraP2, band interpolation and Boltzmann transport, 5 runs (10 atoms, 7 bands): from 11 s (144 irreducible k-points) to 31 s (1,995 irreducible k-points) on 4 vCPUs (Intel Xeon), summing to 85 s.", "Together these used 54 vCPU-minutes."]}}